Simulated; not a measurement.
{"formula": "BaPdP2O7", "space_group": "Pnma", "property": "Bader charges", "method": {"name": "r²SCAN, with Bader's analysis of the density", "program": "our DFT code", "known_error": "In our tests on over 100 crystals, our DFT code's and VASP's mean charges of an element differed by 0.01 e in the median, and by about 0.3 e at most, in perchlorates, where our DFT code's match a calculation with all the electrons."}, "notes": ["Sites are numbered by element in the order of the structure's list, and are given only where an element's atoms differ by 0.05 e or more.", "A Bader charge is not an oxidation state: in a salt it's usually smaller, and in an alloy it also counts how the atoms share the space.", "Our own script averages the atoms' charges, and gives any maximum of the density on a bond between two like atoms of a non-metal or metalloid to those atoms.", "The remaining notes are on the crystal's structure and ground state.", "In our tests on compounds of Rh, Ir, Pd, Pt or Au with oxygen or a halogen, the gap in r²SCAN was typically 30 to 50% narrower than HSE06's, which may itself be too wide."], "structure": {"cell": {"a": 13.947, "b": 6.101, "c": 7.549}, "sites": [["Ba", "4c", 0.2389, 0.25, 0.2503], ["Pd", "4a", 0, 0, 0], ["P", "4c", 0.1196, 0.25, 0.7245], ["P", "4c", 0.416, 0.25, 0.817], ["O", "4c", 0.024, 0.25, 0.6046], ["O", "4c", 0.2047, 0.25, 0.6049], ["O", "4c", 0.3452, 0.25, 0.9639], ["O", "8d", 0.0913, 0.5398, 0.2043], ["O", "8d", 0.1161, 0.0419, 0.841]], "relaxed_in": "r²SCAN", "starting_structure": "a calculated one from the Materials Project"}, "values": {"mean_charges_e": {"Ba": 1.74, "Pd": 0.95, "P": 3.86, "O": -1.49}, "charges_of_unlike_sites_e": {"O1": -1.6, "O2": -1.55, "O3": -1.55, "O4": -1.42, "O5": -1.43}, "mean_basin_volumes_Å3": {"Ba": 25.4, "Pd": 16.3, "P": 2.8, "O": 16.0}}, "ground_state": {"method": "r²SCAN", "program": "our DFT code", "energy_above_hull_meV_per_atom": 0, "magnetic_order": "none"}, "run_times": {"this_property": ["Our DFT code, r²SCAN single point with Bader charges (44 atoms, 64 k-points): 58 s on 16 vCPUs (AMD EPYC)."]}}